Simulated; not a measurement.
{"formula": "Zr2PdCu", "space_group": "Amm2", "property": "relaxed structure and formation energy", "method": {"name": "r²SCAN", "program": "dft", "known_error": "On alloys and other crystals with few anions or none in our tests, it missed measured formation enthalpies by 0.05 eV per atom and volumes by 1.5% on average. Its competing phases and elements may have used any of our builds. Put on one zero, their energies agreed within 0.13 meV per atom in nine of ten, but about one magnetic run in fifty ended in another state."}, "notes": ["A learned potential took the relaxation's first steps, and DFT finished it. No distortion of lower symmetry was looked for, except any that an order of spins or orbitals brings, so the crystal may be unstable against one.", "The hull is built from a list of measured and predicted phases of these elements, in the same method. Most of those were relaxed by a learned potential and then loosely by DFT, which in a few left the potential's cell as it was.", "In our tests the cohesive energies of 22 transition metals missed by 0.4 eV per atom on average, and a compound carries its elements' errors in proportion.", "The states at the Fermi level are averaged over about 0.1 eV.", "A label such as Zr1 counts that element's sites, in the structure's order.", "The formation energy is relative to ω-Zr (lower in r²SCAN than its usual form), fcc Pd (ferromagnetic in r²SCAN, unlike the real metal; the moments lower that metal by about 10 meV per Pd atom) and fcc Cu.", "Our list of phases has no other structure of this formula, so none was compared."], "caution": "Some of these results are doubtful; see the notes after them.", "values": {"formation_energy_eV_per_atom": -0.392, "energy_above_hull_meV_per_atom": 34, "cohesive_energy_eV_per_atom": 5.24, "band_gap_eV": 0.0, "states_at_fermi_level_per_eV_per_atom": 0.73, "unenhanced_sommerfeld_coefficient_mJ_per_K2_per_mol_of_atoms": 1.71, "density_g_per_cm3": 7.98, "volume_Å3_per_atom": 18.33, "magnetic_order": "antiferromagnetic", "kind_of_order_is_decided_in_this_method": false, "net_moment_μB_per_formula_unit": 0.0, "dimensions_of_bonding": 3, "is_polar": true, "nearest_neighbours_Å": {"Pd–Cu": 2.69, "Zr–Cu": 2.78, "Zr–Pd": 2.79}, "neighbours": {"Zr1": "4 Cu at 2.78 Å, 3 Pd (2 at 2.83 and 1 at 2.87 Å) and 6 Zr (2 at 3.34 and 4 at 3.47 Å)", "Zr2": "4 Pd at 2.79 Å, 3 Cu (1 at 2.82 and 2 at 2.88 Å) and 6 Zr (2 at 3.34 and 4 at 3.47 Å)", "Pd": "2 Cu at 2.69 Å, 7 Zr (4 at 2.79, 2 at 2.83 and 1 at 2.87 Å) and 2 Pd at 3.34 Å", "Cu": "2 Pd at 2.69 Å and 7 Zr (4 at 2.78, 1 at 2.82 and 2 at 2.88 Å)"}, "shortest_distances_of_other_pairs_Å": {"Cu–Cu": 3.34}, "lowest_mixture_of_other_formulas": [{"formula": "Zr7Cu10", "space_group": "Cmce", "share_of_atoms": 0.425, "formation_energy_eV_per_atom": -0.183, "structure_is_from": "the Materials Project"}, {"formula": "ZrPd", "space_group": "Cmcm", "share_of_atoms": 0.35, "formation_energy_eV_per_atom": -0.68, "structure_is_from": "the Materials Project"}, {"formula": "Zr2Pd", "space_group": "I4/mmm", "share_of_atoms": 0.225, "formation_energy_eV_per_atom": -0.49, "structure_is_from": "the Materials Project"}], "energy_above_that_mixture_meV_per_atom": 34}, "structure": {"cell": {"a": 4.249, "b": 3.342, "c": 10.328}, "sites": [["Zr", "2a", 0, 0, 0], ["Zr", "2b", 0.5, 0, 0.2889], ["Pd", "2a", 0, 0, 0.7217], ["Cu", "2b", 0.5, 0, 0.5615]], "relaxed_in": "r²SCAN", "before_relaxation": {"source": "a calculated one from the Alexandria database", "space_group": "Amm2", "cell": {"a": 4.32, "b": 3.322, "c": 10.379}, "sites": [["Zr", "2a", 0, 0, 0], ["Zr", "2b", 0.5, 0, 0.2959], ["Pd", "2a", 0, 0, 0.7241], ["Cu", "2b", 0.5, 0, 0.5668]]}}, "notes_on_the_results": {"notes": ["The magnetic order is undecided, since the lowest states are too close to rank with confidence. DFT often gives a metal weak moments that the real one lacks, so this one's may not be real."]}, "run_times": {"relaxation_and_ground_state": ["The learned potential PET-MAD, first guess at the structure, which DFT may not use (4 atoms): 10 s on 4 vCPUs (AMD EPYC).", "r²SCAN single point, 11 runs: from 8 s (4 atoms, 432 k-points, light settings) to 38 s (8 atoms, 216 k-points, spin-polarised, light settings) on 4 vCPUs (AMD EPYC), summing to 3.7 min.", "r²SCAN single point, 2 runs (8 atoms, spin-polarised): 16 s (270 k-points, light settings) and 33 s (1,500 k-points) on 16 vCPUs (AMD EPYC).", "r²SCAN relaxation (4 atoms, 540 k-points, 5 steps): 20 s on 4 vCPUs (AMD EPYC).", "r²SCAN relaxation, 5 runs: from 12 s (4 atoms, 540 k-points, spin-polarised, 5 steps) to 59 s (8 atoms, 1,500 k-points, spin-polarised, 4 steps) on 16 vCPUs (AMD EPYC), summing to 2.8 min.", "r²SCAN single point with band energies (8 atoms, 1,500 k-points, bands at 285 k-points, spin-polarised): 50 s on 16 vCPUs (AMD EPYC).", "Together these used 89 vCPU-minutes."]}}